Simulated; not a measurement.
{"material": "amorphous Sn₅₆Si₃₀Al₁₄ oxide", "nominal_atomic_percent": {"Al": 4.78, "O": 65.87, "Si": 10.24, "Sn": 19.11}, "how_its_cells_were_made": "The learned potential PET-MAD-S 1.6 cooled 6 melts of about 99 atoms (starting temperature 3600 to 4200 K) at 79 to 93 K/ps, with its pressure corrected to DFT's, to 45% of their starting temperature, and then to 300 K in a few ps. VASP, in r²SCAN+rVV10 without spin, then relaxed each glass's atoms and volume at 0 K. Springs kept the hot anions from pairing. So fast a quench leaves more disorder than a real glass has, and the composition may really crystallise or unmix.", "cell": "Number 2 of 6. One cell's values scatter about the glass's.", "atoms_in_the_cell": {"Al": 6, "O": 67, "Si": 10, "Sn": 19}, "structure": {"method": "A learned potential's quench, last relaxed in r²SCAN+rVV10 by our DFT code.", "cubic_cell_side_angstrom": 10.799, "positions_angstrom": {"Al": [[6.89, 1.14, 5.53], [8.22, 9.24, 1.87], [8.97, 0.81, 0.61], [7.57, 3.23, 0.52], [2.49, 3.9, 6.03], [8.9, 4.85, 9.29]], "O": [[0.79, 6.94, 0.15], [9.89, 5.01, 7.7], [1.66, 9.78, 8.7], [7.76, 7.24, 6.49], [6.88, 8.06, 1.41], [9.61, 7.99, 1.65], [0.24, 5.67, 4.85], [2.92, 8.35, 6.87], [10.1, 0.54, 9.84], [3.5, 5.43, 6.73], [4.1, 8.18, 2.56], [7.98, 3.24, 9.27], [2.95, 5.99, 0.93], [8.37, 9.93, 0.24], [3.31, 4.01, 4.41], [10.62, 4.06, 9.8], [8.37, 5.0, 0.19], [6.32, 2.7, 4.54], [9.52, 9.46, 7.13], [1.82, 10.7, 6.22], [7.72, 0.57, 8.79], [3.66, 2.54, 6.39], [8.46, 0.4, 4.93], [5.32, 1.47, 9.15], [6.75, 10.32, 6.49], [3.24, 0.76, 0.27], [7.19, 8.72, 8.63], [9.47, 2.32, 3.67], [4.76, 5.05, 2.49], [9.7, 7.81, 4.89], [2.62, 6.41, 9.12], [5.46, 8.36, 5.19], [0.18, 0.05, 4.15], [5.51, 6.29, 0.23], [3.27, 6.63, 4.35], [10.3, 4.92, 2.36], [7.51, 9.17, 3.64], [6.94, 2.17, 6.95], [5.41, 9.94, 10.18], [3.98, 4.06, 9.06], [0.77, 1.44, 0.95], [9.51, 2.05, 7.47], [5.63, 3.23, 0.24], [7.13, 4.1, 2.12], [7.23, 1.44, 0.71], [0.7, 9.54, 0.63], [1.83, 4.26, 7.72], [3.18, 8.38, 10.7], [8.04, 6.26, 3.23], [4.4, 2.12, 2.36], [9.27, 2.58, 0.88], [5.36, 0.43, 4.67], [7.76, 6.07, 8.77], [9.84, 8.13, 9.71], [9.11, 0.05, 2.34], [2.43, 9.27, 4.16], [5.43, 7.03, 7.84], [0.87, 3.15, 5.81], [2.46, 3.46, 0.57], [5.53, 5.48, 4.88], [1.71, 1.81, 8.76], [2.59, 1.05, 3.91], [1.29, 7.4, 2.77], [8.75, 4.46, 5.2], [5.38, 10.23, 1.82], [1.2, 3.16, 2.8], [3.94, 10.72, 7.67]], "Si": [[2.57, 9.82, 7.39], [1.71, 10.65, 4.63], [2.37, 6.99, 10.64], [4.21, 5.31, 3.92], [2.68, 7.88, 3.35], [8.02, 2.07, 8.13], [10.64, 8.24, 0.3], [9.55, 0.74, 3.75], [3.06, 5.15, 8.3], [7.02, 7.22, 8.01]], "Sn": [[5.5, 9.49, 3.63], [5.02, 8.4, 0.61], [8.27, 9.17, 5.63], [4.36, 2.12, 4.37], [10.23, 6.76, 3.18], [0.22, 3.15, 7.98], [5.93, 10.42, 8.33], [4.24, 4.57, 0.55], [9.02, 9.78, 9.03], [3.66, 2.04, 8.34], [7.21, 6.06, 1.36], [4.35, 7.19, 6.22], [9.47, 6.13, 6.13], [10.66, 3.78, 4.16], [7.15, 4.48, 4.04], [1.29, 0.22, 10.2], [0.23, 3.55, 0.93], [5.31, 1.06, 0.48], [2.49, 1.88, 1.87]]}}, "density": {"method": "The volume that VASP's r²SCAN+rVV10 gave after the learned potential's quench.", "known_error": "It was 4% from the measured density (root mean square) in 45 oxide glasses and dense films.", "g_per_cm3": 4.97}, "thermal_conductivity": {"method": "Calculated by the harmonic theory of Allen and Feldman, in r²SCAN+rVV10 without spin, by our plane-wave PAW DFT code. That relaxed the cell's atoms again at its volume, to 0.003 eV/Å, and found its force constants by perturbation theory, at 500 eV and Γ. They were interpolated to 4×4×4 wavevectors, with the long-ranged forces of the Born charges. A mode's diffusivity sums its couplings to the others by the heat flux, and we gave that sum's delta function a Gaussian's standard deviation of 1.3 meV, which is four spacings of the lower half of the modes. The modes have Bose–Einstein statistics, and the structure is frozen at every temperature. Anharmonicity, the long free paths of sound waves, any electrons' heat and a film's interfaces are left out.", "known_error": "It usually reads low, and it failed its check on films. For about 55 bulk oxide glasses at room temperature, it gave a median 0.8 of the measured value, and 0.65 to 1.1 for eight in ten. About a quarter of those were measured as diffusivities, which we multiplied by our own heat capacities. For 19 oxide and nitride films the median was 0.8 too, but that range was 0.5 to 1.6, and it predicted the changes between one laboratory's films no better than assuming none. In–Zn and In–Ga–Zn oxides read 0.45 to 0.75, and no oxide of Hf or Zr could be checked. Other temperatures are nearly unchecked, and the cold values can be much lower still, as Si₃N₄'s was at 100 K.", "at_300_k_w_per_m_k": 0.773, "along_x_y_and_z_at_300_k_w_per_m_k": [0.726, 0.797, 0.794], "by_temperature_w_per_m_k": {"100 K": 0.388, "150 K": 0.538, "200 K": 0.644, "250 K": 0.719, "300 K": 0.773, "400 K": 0.841, "500 K": 0.88, "600 K": 0.903}}, "dielectric_response": {"method": "Perturbation theory in r²SCAN+rVV10 by our DFT code, on a shifted 2×2×2 mesh, with the ions' part from the harmonic modes at Γ. One soft mode can dominate that part in a cell.", "known_error": "These weren't themselves checked against measurements. In 356 oxide cells both constants were a median 2% above those of a method in VASP, whose static constant erred by about 25% against measured oxides. That one was 1.6 to 1.8 times too high for five of nine films with much La or Zr, and only 0.4 to 0.6 of the four highest measured constants, those of Nb₂O₅, SrTa₂O₆, LaLuO₃ and a bismuth borate.", "electronic_dielectric_constant": 3.49, "static_dielectric_constant": 9.95, "mean_born_charges_e": {"Al": 3.05, "O": -1.92, "Si": 3.39, "Sn": 4.0}}, "run_times": ["r²SCAN+rVV10 relaxation, perturbation theory with a field and Allen–Feldman sums in our DFT code (102 atoms): 562 s on 16 vCPUs (AMD EPYC)."]}